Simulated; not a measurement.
{"formula": "BaAgZn", "space_group": "P-6m2", "property": "surface energy and work function", "of": {"face": "(0 0 0 1)", "termination": "half a plane of Ba, with AgZn at 2.28 Å beneath it as cut"}, "method": {"name": "r²SCAN on a slab", "program": "dft", "known_error": "In our r²SCAN tests, work functions were 0.2 eV too low on average and up to 0.7 (37 faces of 16 crystals), and five elements' mean surface energies within 21% of measurement; compounds' are untested."}, "notes": ["The surface stress is rough: in our test on one face of a metal, it went from 0.8 to 1.9 N/m with the mesh and the thickness.", "The cut leaves half of one plane on each side, and a face that ends in a whole plane can have very different values.", "The cut breaks 15.7 Ba–Ag (3.54 Å) and 15.7 Ba–Zn (3.54 Å) bonds per nm², for the two new faces together.", "The slab is bare and stoichiometric. A learned potential (PET-OMat) chose its cut and starting positions, from which r²SCAN relaxed it. A reconstruction may have been missed, and no other thickness was tried."], "caution": "The crystal's structure or ground state is in some doubt; see the notes after the results.", "values": {"surface_energy_J_per_m2": 0.7, "work_function_eV": 2.05, "tensile_surface_stress_averaged_over_directions_N_per_m": 0.5, "outer_atoms_move_out_from_slab_middle_A": {"Ba": -0.26}}, "structure": {"cell": {"a": 4.698, "c": 4.549}, "sites": [["Ba", "1a", 0, 0, 0], ["Ag", "1d", "1/3", "2/3", 0.5], ["Zn", "1f", "2/3", "1/3", 0.5]], "relaxed_in": "r²SCAN", "starting_structure": "a calculated one from the Alexandria database", "slab": {"atoms": 24, "thickness_A": 18.2, "surface_cell": {"a": 4.7, "b": 8.14, "gamma": 90.0}}}, "ground_state": {"method": "r²SCAN", "program": "dft", "energy_above_hull_meV_per_atom": 20, "magnetic_order": "none"}, "notes_on_the_results": {"notes": ["Another cut of this face gives 0.63 J/m², as the mean of its two sides.", "The remaining notes are on the crystal's structure and ground state.", "Learned potentials relaxed some other structures of this formula and put them higher, and DFT didn't calculate them, so one may still be lower."]}, "run_times": {"this_property": ["The learned potential PET-OMat, first guess at the structure, which DFT may not use (3 atoms): 13 s on 4 vCPUs (AMD EPYC).", "The learned potential PET-OMat, screening and relaxations of candidate slabs, 3 runs (at most 112 atoms): from 30 s (1 face) to 89 s (12 faces) on 16 vCPUs (AMD EPYC), summing to 2.6 min.", "r²SCAN relaxation in a fixed cell (15 atoms, 64 k-points, cell with vacuum, 4 steps): 4 s on one H100 GPU.", "r²SCAN relaxation in a fixed cell (12 atoms, 64 k-points, cell with vacuum, 4 steps): 22 s on 4 vCPUs (Intel Xeon 6975P-C).", "r²SCAN relaxation in a fixed cell, 3 runs (cell with vacuum, 4 steps): from 13 s (12 atoms, 64 k-points) to 31 s (24 atoms, 32 k-points) on 16 vCPUs (AMD EPYC), summing to 73 s.", "r²SCAN single point, 5 runs: from 36 s (3 atoms, 2,160 k-points) to 2.5 min (15 atoms, 144 k-points, cell with vacuum) on 4 vCPUs, summing to 7.5 min.", "r²SCAN single point, 5 runs: from 12 s (6 atoms, 1,260 k-points) to 1.9 min (24 atoms, 84 k-points, cell with vacuum) on 16 vCPUs, summing to 4.5 min.", "Together these used 2.7 vCPU-hours and 4 s of an H100.", "These runs were for 5 cuts of its faces together."]}}